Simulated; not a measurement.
{"formula": "Mg2GeS4", "space_group": "Pnma", "property": "point defect", "of": {"defect": "Al on Mg's site", "site": ["Mg", "4a", 0, 0, 0]}, "method": {"name": "HSE06 supercell at one k-point, with the atoms held where r²SCAN left them after a search in PBEsol, and corrected for its size", "program": "VASP 6.6.1, with our DFT code for the band gap and the permittivities, and pydefect 0.10.1 for the correction", "known_error": "Twenty donors' levels were 0.13 eV from measured ones on average, but the eight deeper than 0.1 eV were 0.3 off and the worst 1.2."}, "notes": ["Only the nearest neighbours are listed, so longer bonds may be left out.", "The remaining notes are on the crystal's structure and ground state.", "The gap in r²SCAN is typically 20 to 30% too narrow, by our tests."], "caution": "Some of these results are doubtful; see the notes after them.", "values": {"host_band_gap_eV": 3.5, "stable_charges": null, "transition_levels": [{"charges": "+1/-1", "above_valence_band_eV": null, "below_conduction_band_eV": null}]}, "structure": {"cell": {"a": 12.83, "b": 7.463, "c": 6.024}, "sites": [["Mg", "4a", 0, 0, 0], ["Mg", "4c", 0.2307, 0.25, 0.4957], ["Ge", "4c", 0.4107, 0.25, 0.913], ["S", "4c", 0.0685, 0.25, 0.744], ["S", "4c", 0.4075, 0.25, 0.2763], ["S", "8d", 0.167, 0.5179, 0.2492]], "relaxed_in": "r²SCAN", "starting_structure": "a calculated one from the Materials Project"}, "ground_state": {"method": "r²SCAN", "program": "our DFT code", "energy_above_hull_meV_per_atom": 0, "magnetic_order": "none"}, "notes_on_the_results": {"notes": ["Charges from +1 to −1 were calculated, in a supercell of 56 atoms whose images lie 9.6 Å apart. There, at one mean-value k-point, away from Γ, VASP relaxed 13 defect structures with PBEsol, and then, with r²SCAN, the best at each charge that the defect held. A relaxation stops, often at its first step in the second functional, once it is predicted to gain under 4 meV more in the first or 8 meV in the second, and that gain is counted. One that runs out of steps may have up to 50 meV left. The size correction (after Kumagai and Oba) uses a static permittivity of 8.8 to 10.0 by axis. Of two sites it is on the one that is lowest at a charge of +1, by 0.27 eV in PBEsol. Its other charges were started only there, and on another site its levels may differ.", "VASP then ran HSE06 on four of the defect's structures and on the perfect cell, with the atoms held. Those are the states that were stable in r²SCAN or might become so, and the hybrid hasn't tested any other charge. The valence-band top is the perfect cell's highest level, moved by r²SCAN's step from its k-point to the true top, and the gap of 3.5 eV is HSE06's by our DFT code.", "As the Fermi level rises through the gap, the defect's charge seems to go from +1 to −1. (+1/−1) isn't settled: at a charge of 0, the study in r²SCAN, with self-interaction taken out, traps its electron, and the hybrid binds it less than that study does, and by under 0.6 eV if at all, on a structure from that study. Whatever that state's energy, the charges +1 and −1 cross 2.91 eV above the valence-band top and 0.59 eV below the conduction-band bottom, so the donor level is at least that deep. The charge of −1 may not be stable at all, since the state at a charge of 0 may lie lower.", "Counting from the valence-band top, the study from r²SCAN's energies, in the same gap, has (+1/0) at 2.69 eV; (0/−1) unsettled at 3.15 eV. That study's energy at a charge of 0 isn't plain r²SCAN's, whose self-interaction tends to spread a carrier. The trapped electron's energy is taken from its orbital, as calculated in the same structure without that carrier. Not all of that study's levels are settled.", "At a charge of +1, it has 6 S at 2.44 to 2.48 Å, where Mg had 6 S at 2.58 to 2.62 Å. At a charge of −1, it has 6 S at 2.31 to 2.50 Å, where Mg had 6 S at 2.58 to 2.62 Å, and one S atom has moved 0.9 Å off its site.", "With self-interaction taken out, the study in r²SCAN traps an electron 0.80 eV from the conduction-band bottom, at a charge of 0. Methods can differ by half an eV or more on such a carrier, even on one structure.", "These further numbers aren't settled. A state at a charge of 0 isn't counted, since a carrier is bound less than in r²SCAN with its self-interaction taken out. If it is counted, then by HSE06's own states, at +1, 0 and −1, the metastable (+1/0) lies 0.47 eV below the conduction-band bottom.", "HSE06 often makes so wide a gap too narrow, by a few tenths of an eV or, in the widest, by over 2 eV, so levels may lie further from one edge or both than is given, and one just inside the true gap may be missed."]}, "run_times": {"this_property": ["Our DFT code, r²SCAN single point (28 atoms, 18 k-points): 12 s on 4 vCPUs (AMD EPYC).", "Our DFT code, HSE06 single point with band energies (28 atoms, 18 k-points, bands at 1 k-point): 98 s on 32 vCPUs (AMD EPYC).", "Our DFT code, r²SCAN single point with band energies (28 atoms, 32 k-points, bands at 4 k-points): 22 s on 4 vCPUs (AMD EPYC).", "Our DFT code, r²SCAN DFPT Γ-point phonons, permittivity and Born charges with their ground state (28 atoms, 36 k-points, further k-points of its own for the field's response): 2.9 min on 16 vCPUs (AMD EPYC).", "pydefect, finite-size charge corrections, 19 runs: 2 to 4 s each on 4 vCPUs, summing to 49 s.", "Its runs, timed or not, include those on the perfect crystal, and the semilocal search for the defect's structures."]}}